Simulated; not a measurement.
{"formula": "PuO2(SO4)", "space_group": "P2_1/c", "property": "effective masses", "method": {"name": "r²SCAN without spin–orbit coupling or phonons, as the bare bands' conductivity masses, averaged over each edge's carriers at 300 K", "program": "The DFT code and BoltzTraP2 26.3.1"}, "notes": ["A carrier's mass is the harmonic mean over directions.", "The distance to the next band is the least at one k-point, among the states within 0.1 eV of the edge.", "A density-of-states mass is that of one band with both spins which would hold as many carriers.", "The moments are held in their order, which a real crystal may have lost at 300 K. Another order, even of nearly the same energy, can halve or double a heavy mass.", "Values are capped at 50 mₑ. A heavier mass is only rough, and the interpolation's noise can make it far too light.", "In reality an actinide's 5f bands are much changed by spin–orbit coupling and by correlation, which are left out, so the figures for any edge that is made of them are only a rough guide.", "Coordinates of k are in the reciprocal axes of the conventional cell.", "The remaining notes are on the crystal's structure and ground state.", "A partly filled 5f shell has several states in r²SCAN, and a calculation can end in one that is up to 0.1 eV per atom above the lowest, with another gap and another ranking of the magnetic orders.", "r²SCAN puts the filled 5f levels of plutonium too high and the empty ones too low, so the real gap may be much wider than r²SCAN's, as it was by 1.5 to 2 eV in our tests of three dioxides.", "r²SCAN can choose the wrong magnetic order, or give one to a crystal that really has none."], "caution": "Some of these results are doubtful; see the notes after them.", "values": {"electron_mass_mₑ": 16, "electron_masses_by_direction_mₑ": {"at 17° from [10−1]": 6.7, "along b": 36, "at 14° from [101]": "over 50"}, "electron_density_of_states_mass_mₑ": 8.2, "effective_density_of_conduction_states_at_300_K_per_cm3": 5.9e+20, "conduction_bottom_at": "Γ", "distance_to_the_next_conduction_band_of_its_spin_eV": 0.0, "distance_to_the_conduction_bottom_of_the_other_spin_eV": 0.28, "hole_mass_mₑ": 20, "hole_masses_by_direction_mₑ": {"at 8° from a": 12, "along b": 23, "at 8° from the normal to the ab plane": 48}, "hole_density_of_states_mass_mₑ": 10, "effective_density_of_valence_states_at_300_K_per_cm3": 8.5e+20, "valence_top_at": "near k = (0.29, 0, −0.03)", "distance_to_the_next_valence_band_of_its_spin_eV": 0.0, "distance_to_the_valence_top_of_the_other_spin_eV": 0.09}, "structure": {"cell": {"a": 6.71, "b": 7.005, "c": 11.586, "beta": 106.24}, "sites": [["Pu", "4e", 0.1854, 0.2104, 0.3293], ["S", "4e", 0.2753, 0.5508, 0.108], ["O", "4e", 0.0678, 0.4724, 0.7313], ["O", "4e", 0.1257, 0.7028, 0.1132], ["O", "4e", 0.3031, 0.1129, 0.9282], ["O", "4e", 0.22, 0.1286, 0.6588], ["O", "4e", 0.2679, -0.0195, 0.4807], ["O", "4e", 0.4858, 0.6089, 0.1767]], "relaxed_in": "r²SCAN", "starting_structure": "a guess, made by putting other elements into another crystal's structure, and relaxing or resizing it with learned potentials"}, "ground_state": {"method": "r²SCAN", "program": "dft", "energy_above_hull_meV_per_atom": 0, "magnetic_order": "ferromagnetic", "kind_of_order_is_decided_in_this_method": false}, "notes_on_the_results": {"notes": ["Electrons, whose edge lies at Γ: 6.66 mₑ at 17° from [10−1], 35.6 along b and 92 at 14° from [101], with a harmonic mean of 15.9. Their density-of-states mass, that of one band with both spins which would hold as many carriers as all their valleys do, is 8.16 mₑ. At the edge's own wavevector, the next band of its spin lies 0.10 eV higher. Among the states within 0.1 eV of the edge, that vertical distance falls to zero. The other spin's edge lies about 0.28 eV higher.", "HSE06 puts the valence top at Γ, so the holes' masses may differ from these.", "The gap of these bands, 1.67 eV, is well under HSE06's, 3.18, so their edges may be other states than the real ones, or have other shapes.", "A check of the slopes at some points suggests that the interpolation makes the electrons about 9% too heavy.", "The remaining notes are on the crystal's structure and ground state.", "The crystal's relaxation moved far from the starting structure.", "The ground state's moments on plutonium are the spins alone, without the orbital moments that spin–orbit coupling brings. The real moments on plutonium, and their order, may be quite different, or they may vanish.", "The magnetic order is undecided, since the lowest states are too close to rank with confidence.", "The gap depends on the order: in r²SCAN and on the same k-points, another state, with opposed spins and no net moment, has a gap that is 0.07 eV wider."], "on_the_method": {"known_error": "We have no test on magnets or on bands as narrow as its electrons' and holes', whose masses depend strongly on the functional, and whose real carriers often hop as small polarons."}}, "run_times": {"this_property": ["r²SCAN single point with band energies, 8 runs (32 atoms, 72 k-points, spin-polarised): from 60 s (bands at 1 k-point) to 5.2 min (bands at 110 k-points) on 16 vCPUs, summing to 18 min.", "BoltzTraP2, band interpolation and Boltzmann transport (32 atoms, 39 bands, 325 irreducible k-points): 9 s on 4 vCPUs (Intel Xeon).", "Together these used 4.9 vCPU-hours."]}}